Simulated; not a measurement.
{"title": "HF adding across the Si–N back bond of (*NH)(*O)SiF₂, with NH₃ as the proton's relay, on amorphous Si₂N₂O with 1.7 NH₂, 3.4 OH and 3.4 NH per nm² (after 1 HF), at site 1", "sort": "addition across a back bond", "process": "chemical etching, by neutral molecules or atoms in a vacuum, with no ions, light or solvent", "equation": "(*NH)(*O)SiF₂ + HF(g) + NH₃(g) → (*O)SiF₃···*NH₂ + NH₃(g)", "notation": "A star marks an atom that is bound to the rest of the solid, a dot a dangling bond, and (g) one molecule or atom in the gas.", "surface": "amorphous Si₂N₂O with 1.7 NH₂, 3.4 OH and 3.4 NH per nm². On the reacting Si atom, F took the place of OH. The surface had already been through (*NH)₂(*O)SiF + HF(g) → (*NH)(*O)SiF₂ + *NH₂. Each earlier step gave the lowest such product that a search found, whatever its barrier. The values are those of this slab's site 1 alone, and a glass's other sites can differ widely, even with the same formula.", "molecules": ["HF, hydrogen fluoride", "NH₃, ammonia"], "series": [{"series": "A molecule breaks one of a surface atom's bonds (the etchant: HF; the surface: amorphous Si₂N₂O with 1.7 NH₂, 3.4 OH and 3.4 NH per nm²; the site: 1; the bond: to *NH (a back bond); the atom's end groups: F₂; the atom's bonds to the solid: 2; the earlier steps: 1 × HF)", "what_changes": "the proton's relay", "here": "NH₃"}, {"series": "A molecule breaks one of a surface atom's bonds (the etchant: HF; the proton's relay: NH₃; the surface: amorphous Si₂N₂O with 1.7 NH₂, 3.4 OH and 3.4 NH per nm²; the site: 1; the atom's end groups: F₂; the atom's bonds to the solid: 2; the earlier steps: 1 × HF; the kind of bond: one to the solid)", "what_changes": "the bond", "here": "to *NH (a back bond)"}, {"series": "A molecule breaks one of a surface atom's bonds (the etchant: HF; the proton's relay: NH₃; the atom's end groups: F₂; the atom's bonds to the solid: 2; the earlier steps: 1 × HF; the kind of bond: one to the solid)", "what_changes": "the surface and its site, and where an atom has unlike bonds the one that breaks", "here": "amorphous Si₂N₂O with 1.7 NH₂, 3.4 OH and 3.4 NH per nm²; site 1; (*NH)(*O)SiF₂; bond to *NH (a back bond)"}, {"series": "A molecule breaks one of a surface atom's bonds (the etchant: HF; the proton's relay: NH₃; the surface: amorphous Si₂N₂O with 1.7 NH₂, 3.4 OH and 3.4 NH per nm²; the site: 1; the atom's end groups at first: F; the kind of bond: one to the solid; the earlier steps' gas: HF)", "what_changes": "the number of earlier steps on that atom, and where an atom has unlike bonds the one that breaks", "here": "1, (*NH)(*O)SiF₂, bond to *NH (a back bond)"}], "method": {"slab": "The slab was cut from a glass that learned NEP potentials quenched from the melt, and that r²SCAN+rVV10 relaxed to zero stress. Its lower part is held, and the cut bonds there are capped with H. The learned PET-MAD-S 1.6 annealed both the glass and the slab's top, and r²SCAN+rVV10 then chose among several forms. For this record DFT relaxed all but the 43 held atoms of the slab's 116 (Si₃₅N₃₈H₂₄O₁₇F₂), in a periodic cell of 10.92 by 10.79 Å at 90° (1.18 nm²) that is 27.5 Å high. The cell's sides and the held atoms' places were set beforehand, with our DFT code, another plane-wave PAW code.", "dft": "Plane-wave PAW DFT in VASP 6.6.1, with a cutoff of 500 eV, the Γ point alone, Gaussian smearing of 0.01 eV and a dipole correction. Each gas is one molecule in a box, at the same cutoff. The PAW datasets are VASP's F_GW_new, H_GW, N_GW_new, O_GW_new and Si, whose projectors are applied in real space on slabs. Structures were converged on r²SCAN+rVV10's own forces, to 0.03 eV/Å unless a doubt says otherwise, by our optimiser, in which a learned potential only chooses the next point. Each energy is then a single point from a fresh start, with its total moment held at a whole number. Where a closed shell on a slab had orbitals that polarise easily, or a narrow gap, a start with opposed moments was tried too, and a triplet if that won, if the gap was narrow or, in r²SCAN+rVV10, if one atom had filled and empty levels close together. A molecule with a small gap was tried at other total moments. Other methods began from r²SCAN+rVV10's moments, and on a slab kept an open shell's total. The lowest state is given, and that search can miss a lower one. The values in HSE06-D3(BJ), rev-vdW-DF2 and RPBE are such single points on r²SCAN+rVV10's structures, and not those methods' own minima or saddles. RPBE has no dispersion term, so can put a state that dispersion binds, as it does a large adsorbed molecule, far too high. The values on a finer k-mesh are single points on the same structures. Short launches in RPBE start each run, seed its spins, and print the charges of r²SCAN+rVV10's orbitals, which they then hold still. Their energies and forces, of which VASP can warn, aren't used. HSE06's exact exchange is on VASP's coarser grid (PRECFOCK = Fast), which by an estimate puts about 1% of such cases off by 0.02 to 0.05 eV, or over 10% of a small value.", "search": "Paths were searched with the potential PET-MAD (PET-MAD-S 1.6, learned from r²SCAN without spin), with D3(BJ) added. From 1 choice of reacting atoms it relaxed 292 poses with the bonds half made, tried to climb from 12 of them to saddles, and drove the bonds from 30 other starts, and found 22 paths, repeats included. 9 of the lowest paths were then tried in DFT. Each saddle has a negative curvature in DFT, and was followed down on both sides. A lower path, or another reaction altogether, may exist. Any barrier between the gas and the path's start wasn't searched for in DFT. Beside those counts, a second search from 24 new starts, with another learned potential, offered DFT two further paths. The lowest product was also sought by a second search, from new starts. Adsorbed forms were then sought again, by 350 relaxations on PET-MAD, this time also keeping those in which a proton passes to a base. Some began on the nearby NH₂ groups, which was only tried for hydrogen halides. DFT relaxed 5 of the new forms, which gave the adsorbed complex. ", "zero_point_terms": "They are harmonic, from the vibrations of 16 atoms at and around the reacting bonds, with all the others held. DFT's are from central differences of 0.03 Å, which soften the turning of an X–H, so that a free H₂'s or HF's reads up to about 200i cm⁻¹. "}, "known_errors": ["Where 17 saddles from the same search were set against experiments, mostly for small molecules on silicon and metals, r²SCAN+rVV10's energy from the gas was off by 0.38 eV on average (70% of their mean size), and too low in 16. Against seven measured activation energies of eliminations from silanes, halodisilanes and germanes in the gas, r²SCAN+rVV10 with zero-point terms was off by 0.18 eV on average (8%), and missed our mark on the changes between like reactions (0.28 eV off, or about 100% of their mean size). On those molecules ωB97M-V (7%) and CCSD(T) (5%) met our marks. The highest step of one atom's removal didn't predict the measured activation energies of eight whole etches of Si and SiO₂, and missed our mark. Three of those, all by halogens or their atoms, had a stage for which no path to a stable product was found, and the other five were off by 0.8 eV on average (about 80%). These checks, and any counts of repeated searches, are from calculations in our DFT code, another code. The quickest 26 of 28 steps that were searched afresh in both codes had the same sort of outcome, though in one a search found only a part of the path. Their r²SCAN+rVV10 barriers and other energies differed by a mean 0.018 eV (under 2%), and by at most 0.05 eV but for two reaction energies (0.13 and 0.28 eV), whose searches probably found different products. The other 2 weren't compared.", "In a random 44 steps with a whole barrier, a harder search from another seed moved that by a mean 0.04 eV (3%), and lowered no highest saddle by over 0.05 eV, but in two it found only a barrier 0.3 or 0.5 eV (5 or 48%) higher. Of eight with a partial or stray path, it lowered one by 1.05 eV (75% of those barriers' mean). Of 11 with no barrier, it gave a saddle in one. ", "Energies are electronic ones, extrapolated to no smearing, with no zero-point, thermal or entropy terms and no spin–orbit coupling. They hold for this slab and coverage, and the slab's size wasn't varied for this case.", "A lower adsorbed form may still lie nearby. ", "A surface that earlier steps prepared may not be in its lowest form. "], "doubts": ["This is one patch of 1.2 nm² of one glass, whose sites differ from each other and from other patches'. Its top has tetrahedra that share an edge, which may be unusually reactive.", "Some of these results are doubtful; see the notes after them."], "reacting_bonds": {"mechanism_searched": "The reacting Si atom gains F, and its N gains H. The proton goes by way of NH₃, which takes it and gives up one of its own. The learned potential found no product in which those two stay apart, so they may keep a dative bond (···).", "site_and_mechanism": "by a relay", "bonds_to_form": ["Si82–F117", "N119–H118", "N85–H120"], "bonds_to_break": ["F117–H118", "N119–H120"], "bonds_free_to_break_or_stay": ["Si82–N85"]}, "outcome": "Three saddles were found on the path. The step's largest rise is from the adsorbed complex to the products apart. On the way other bonds change, and later change back (in intermediate 2, N81–H120 formed). A proton is held on the way by the surface's own N, so the surface helps this path as a base or a relay would. The relay gives its proton to a neighbouring NH₂, which delivers it at the highest saddle, without the relay. ", "values": [{"quantity": "barrier", "definition": "The energy of saddle 3 less that of the adsorbed complex. It's the path's largest rise from a minimum to a later saddle. The path itself starts 0.61 eV above the latter, and no barrier between those two was calculated. Each method takes its own largest such value, among the sound states that it calculated, so in HSE06-D3(BJ) and rev-vdW-DF2 it's from the adsorbed complex to saddle 1.", "eV": {"r²SCAN+rVV10": 0.77, "HSE06-D3(BJ)": 0.83, "rev-vdW-DF2": 0.82, "RPBE": 0.86, "r²SCAN+rVV10 on a finer k-mesh": 0.77}, "agreement": "The slab's 3 methods with dispersion span 0.06 eV, or 8% of r²SCAN+rVV10's value.", "zero_point_term_to_add_eV": {"r²SCAN+rVV10": -0.09}}, {"quantity": "saddle's energy from the gas", "definition": "The energy of saddle 3 less that of the reactants apart. It's negative where the saddle lies below the gas's level. Each method takes its own largest such value, among the sound states that it calculated, so in HSE06-D3(BJ) and rev-vdW-DF2 it's from the reactants apart to saddle 1.", "eV": {"r²SCAN+rVV10": -0.97, "HSE06-D3(BJ)": -0.8, "rev-vdW-DF2": -0.89, "RPBE": -0.06, "r²SCAN+rVV10 on a finer k-mesh": -0.98}, "agreement": "The slab's 3 methods with dispersion agree on the sign, and span 0.17 eV, or 18% of r²SCAN+rVV10's value. RPBE, without dispersion, has the same sign as r²SCAN+rVV10.", "zero_point_term_to_add_eV": {"r²SCAN+rVV10": 0.14}}, {"quantity": "reverse barrier, with further reactions", "definition": "The energy of saddle 1 less that of intermediate 2. It's the largest such rise on the way back from the path's end. It isn't that of the equation as written, since other bonds have changed too (in intermediate 2, N81–H120 formed).", "eV": {"r²SCAN+rVV10": 0.44, "HSE06-D3(BJ)": 0.43, "rev-vdW-DF2": 0.39, "RPBE": 0.21, "r²SCAN+rVV10 on a finer k-mesh": 0.44}, "agreement": "The slab's 3 methods with dispersion span 0.05 eV, or 11% of r²SCAN+rVV10's value.", "zero_point_term_to_add_eV": {"r²SCAN+rVV10": -0.09}}, {"quantity": "largest rise", "definition": "Each method's own largest rise from one state to a later one, between the reactants and the products, among the states that it calculated. In r²SCAN+rVV10 it's from the adsorbed complex to the products apart.", "eV": {"r²SCAN+rVV10": 1.2, "HSE06-D3(BJ)": 1.23, "rev-vdW-DF2": 1.22, "RPBE": 0.95, "r²SCAN+rVV10 on a finer k-mesh": 1.2}, "agreement": "The slab's 3 methods with dispersion span 0.03 eV, or 3% of r²SCAN+rVV10's value.", "zero_point_term_to_add_eV": {"r²SCAN+rVV10": -0.09}}, {"quantity": "adsorption energy", "definition": "The energy of the adsorbed complex less that of the reactants apart. It's negative where the gas binds, and includes a proton's move to a base. Only places near the reacting sites were searched.", "eV": {"r²SCAN+rVV10": -1.74, "HSE06-D3(BJ)": -1.63, "rev-vdW-DF2": -1.71, "RPBE": -0.91, "r²SCAN+rVV10 on a finer k-mesh": -1.75}, "agreement": "The slab's 3 methods with dispersion agree on the sign, and span 0.11 eV, or 6% of r²SCAN+rVV10's value. RPBE, without dispersion, has the same sign as r²SCAN+rVV10.", "zero_point_term_to_add_eV": {"r²SCAN+rVV10": 0.23}}, {"quantity": "reaction energy", "definition": "The energy of the products apart less that of the reactants apart. It's negative where the step releases energy. The surface after was relaxed from this path's end, and may not be in its lowest form.", "eV": {"r²SCAN+rVV10": -0.55, "HSE06-D3(BJ)": -0.4, "rev-vdW-DF2": -0.49, "RPBE": 0.04, "r²SCAN+rVV10 on a finer k-mesh": -0.55}, "agreement": "The slab's 3 methods with dispersion agree on the sign, and span 0.15 eV, or 27% of r²SCAN+rVV10's value. RPBE, without dispersion, has the opposite sign to r²SCAN+rVV10.", "zero_point_term_to_add_eV": {"r²SCAN+rVV10": 0.14}}, {"quantity": "reaction energy before anything leaves", "definition": "The energy of the path's end less that of the reactants apart.", "eV": {"r²SCAN+rVV10": -0.99, "HSE06-D3(BJ)": -0.86, "rev-vdW-DF2": -0.92, "RPBE": -0.07, "r²SCAN+rVV10 on a finer k-mesh": -0.99}, "agreement": "The slab's 3 methods with dispersion agree on the sign, and span 0.13 eV, or 13% of r²SCAN+rVV10's value. RPBE, without dispersion, has the same sign as r²SCAN+rVV10.", "zero_point_term_to_add_eV": {"r²SCAN+rVV10": 0.21}}, {"quantity": "desorption energy of what leaves", "definition": "The energy of the products apart less that of the path's end. It includes the surface's relaxation afterwards, and no barrier to it was searched for.", "eV": {"r²SCAN+rVV10": 0.44, "HSE06-D3(BJ)": 0.46, "rev-vdW-DF2": 0.44, "RPBE": 0.11, "r²SCAN+rVV10 on a finer k-mesh": 0.44}, "agreement": "The slab's 3 methods with dispersion agree on the sign, and span 0.02 eV, or 5% of r²SCAN+rVV10's value. RPBE, without dispersion, has the same sign as r²SCAN+rVV10.", "zero_point_term_to_add_eV": {"r²SCAN+rVV10": -0.07}}], "rate_constants": {"about": "log₁₀ of rates in s⁻¹ over one saddle at one site, by harmonic transition-state theory. Each takes its method's energies, and r²SCAN+rVV10's quantum vibrations of the atoms that the zero-point terms cover, with those under 50 cm⁻¹ raised to that. The spread is that of the methods with dispersion. It isn't the whole error, since tunnelling, other paths, anharmonic motion and the other atoms' entropy are left out. None is given where a barrier is too low for the theory, or from a molecule that the method binds by under 3kT. They haven't been checked against measurements, and aren't rates of growth or etching.", "tables": [{"of": "From the adsorbed complex over saddle 3. The products lie above this saddle, so the whole step can be far slower. In HSE06-D3(BJ) and rev-vdW-DF2 another of the path's rises is larger, so there the step can be slower than this.", "rates": [{"celsius": 25, "log10_per_second": {"r²SCAN+rVV10": 1.2, "HSE06-D3(BJ)": 0.9, "rev-vdW-DF2": 1.0, "RPBE": -0.2}, "spread_in_decades": 0.3}, {"celsius": 250, "log10_per_second": {"r²SCAN+rVV10": 6.3, "HSE06-D3(BJ)": 6.1, "rev-vdW-DF2": 6.1, "RPBE": 5.4}, "spread_in_decades": 0.2}, {"celsius": 600, "log10_per_second": {"r²SCAN+rVV10": 9.0, "HSE06-D3(BJ)": 8.9, "rev-vdW-DF2": 8.9, "RPBE": 8.5}, "spread_in_decades": 0.1}]}]}, "notes": ["In the adsorbed complex a proton is already shared or has passed to a base, and no other bond has changed. That is the lowest state found before the highest saddle.", "Where two minima follow each other on the path, the saddle between them wasn't located. They can differ in conformation or in bonding.", "No saddle was located between intermediate 2 and intermediate 3. But a chain of 18 DFT points joins them, in steps of at most 0.45 Å for an atom and 0.15 Å for a bond, and in r²SCAN+rVV10 its top lies at -1.31 eV, against -0.97 eV for saddle 3.", "A separate search over sites and conformers found no product of this equation alone that lies more than 0.05 eV below this path's."], "states": {"about": "All of these are r²SCAN+rVV10's, unless a key names another method. An atom's number is its place in the cell, and a bonded neighbour is any atom within about 1.3 times the sum of the covalent radii, which at a saddle can be a mere contact. Energies count from the surface before the step, with any arriving gas far away. An imaginary wavenumber is from DFT's curvature along a direction that the optimiser's model gave, so its size is roughly a lower limit. Stiff vibrations are the harmonic ones above 1300 cm⁻¹, of the atoms around the reacting bonds alone. A slab's gap and edges are those of the whole thin slab at its k-points, surface states and underside included, so they aren't the material's own. Where a molecule has no bound empty level, its LUMO is a state of its box. The dipole is the whole cell's, and is positive where its positive end is on top. Bader's charges are from VASP's smooth valence density, in basins that critic2 found, and in tests lay up to 0.23 e from those of our DFT code (about 6% of Si's, and 10% of H's). ", "in_order": [{"state": "the surface before the step", "is": "a minimum", "lengths_Å": {"Si82–N85": 1.68}, "stiff_vibrations_per_cm": [1548, 3520, 3534, 3668], "bonded_neighbours_Å": {"Si82": "F115 1.58, F114 1.60, O69 1.62, N85 1.68", "N85": "H99 1.02, Si82 1.68, Si73 1.72"}, "bader_charges_e": {"Si82": 3.23, "N85": -1.99}, "gap_eV": {"r²SCAN+rVV10": 4.4, "HSE06-D3(BJ)": 5.13}, "band_edges_from_the_vacuum_eV": {"r²SCAN+rVV10": {"highest_filled": -5.51, "lowest_empty": -1.11}, "HSE06-D3(BJ)": {"highest_filled": -6.18, "lowest_empty": -1.05}}, "dipole_e_Å": -0.05, "angles_deg": {"Si82–N85–Si73": 134}}, {"state": "the first arriving gas", "is": "a molecule of HF", "lengths_Å": {"F117–H118": 0.92}, "stiff_vibrations_per_cm": [4055], "bonded_neighbours_Å": {"F117": "H118 0.92", "H118": "F117 0.92"}, "bader_charges_e": {"F117": -0.77, "H118": 0.77}, "homo_lumo_gap_eV": {"r²SCAN+rVV10": 9.72, "HSE06-D3(BJ)": 10.73}}, {"state": "the second arriving gas", "is": "a molecule of NH₃", "lengths_Å": {"N119–H120": 1.01}, "stiff_vibrations_per_cm": [1663, 1665, 3449, 3570, 3574], "bonded_neighbours_Å": {"N119": "H121 1.01, H120 1.01, H122 1.01", "H120": "N119 1.01"}, "bader_charges_e": {"N119": -1.23, "H120": 0.41}, "homo_lumo_gap_eV": {"r²SCAN+rVV10": 6.21, "HSE06-D3(BJ)": 6.75}}, {"state": "the adsorbed complex", "is": "a minimum off the path, the lowest that was found before the step's heavy atoms react, which may lie at another site", "energy_eV": -1.74, "lengths_Å": {"N119–H118": 1.1, "F117–H118": 1.44, "N119–H120": 1.04, "F117–H110": 1.54, "F117–H105": 1.7}, "bonded_neighbours_Å": {"H105": "O104 0.99", "H110": "O109 1.01", "F117": "none", "H118": "N119 1.10", "N119": "H121 1.01, H122 1.03, H120 1.04, H118 1.10", "H120": "N119 1.04"}, "bader_charges_e": {"H105": 0.71, "H110": 0.72, "F117": -0.81, "H118": 0.61, "N119": -1.34, "H120": 0.56, "sum over the atoms from the gas": 0.03}, "gap_eV": {"r²SCAN+rVV10": 4.36, "HSE06-D3(BJ)": 4.95}, "dipole_e_Å": 0.19}, {"state": "the path's start", "is": "a minimum", "energy_eV": -1.13, "lengths_Å": {"Si82–F117": 3.42, "N119–H118": 1.39, "N85–H120": 3.05, "F117–H118": 1.06, "N119–H120": 1.03, "Si82–N85": 1.66}}, {"state": "saddle 1", "is": "a saddle", "energy_eV": -0.98, "lengths_Å": {"Si82–F117": 2.33, "N119–H118": 1.23, "N85–H120": 2.84, "F117–H118": 1.2, "N119–H120": 1.04, "Si82–N85": 1.68}, "angles_deg": {"H118–F117–Si82": 100, "N85–Si82–F117": 76, "F117–H118–N119": 172, "H120–N119–H118": 108, "N119–H120–N85": 88, "Si82–N85–H120": 89}, "bonded_neighbours_Å": {"Si82": "F114 1.59, F115 1.60, O69 1.66, N85 1.68", "N85": "H99 1.01, Si82 1.68, Si73 1.71", "F117": "H118 1.20", "H118": "F117 1.20, N119 1.23", "N119": "H121 1.01, H122 1.02, H120 1.04, H118 1.23", "H120": "N119 1.04"}, "bader_charges_e": {"Si82": 3.23, "N85": -2.0, "F117": -0.8, "H118": 0.63, "N119": -1.33, "H120": 0.54}, "gap_eV": {"r²SCAN+rVV10": 4.34, "HSE06-D3(BJ)": 5.04}, "dipole_e_Å": -0.03}, {"state": "intermediate 1", "is": "a minimum", "energy_eV": -1.38, "lengths_Å": {"Si82–F117": 1.72, "N119–H118": 1.03, "N85–H120": 2.83, "F117–H118": 2.05, "N119–H120": 1.12, "Si82–N85": 1.73}}, {"state": "saddle 2", "is": "a saddle", "energy_eV": -1.36, "lengths_Å": {"Si82–F117": 1.7, "N119–H118": 1.02, "N85–H120": 2.85, "F117–H118": 2.35, "N119–H120": 1.29, "Si82–N85": 1.73}, "angles_deg": {"H118–F117–Si82": 99, "N85–Si82–F117": 88, "F117–H118–N119": 145, "H120–N119–H118": 110, "N119–H120–N85": 83, "Si82–N85–H120": 89}, "imaginary_wavenumber_per_cm": 543, "bonded_neighbours_Å": {"Si82": "F114 1.63, F115 1.64, F117 1.70, N85 1.73, O69 1.76", "N85": "H99 1.01, Si73 1.70, Si82 1.73", "F117": "Si82 1.70", "H118": "N119 1.02", "N119": "H121 1.01, H118 1.02, H122 1.02, H120 1.29", "H120": "N119 1.29, N81 1.31"}, "bader_charges_e": {"Si82": 3.26, "N85": -1.95, "F117": -0.86, "H118": 0.51, "N119": -1.32, "H120": 0.53}, "gap_eV": {"r²SCAN+rVV10": 4.33, "HSE06-D3(BJ)": 5.03}, "dipole_e_Å": 0.0, "other_bonds_since_the_reactants": "N81–H120 formed"}, {"state": "intermediate 2", "is": "a minimum", "energy_eV": -1.42, "lengths_Å": {"Si82–F117": 1.69, "N119–H118": 1.02, "N85–H120": 2.89, "F117–H118": 2.36, "N119–H120": 1.7, "Si82–N85": 1.73}, "bonded_neighbours_Å": {"Si82": "F114 1.63, F115 1.65, F117 1.69, N85 1.73, O69 1.77", "N85": "H99 1.01, Si73 1.70, Si82 1.73", "F117": "Si82 1.69", "H118": "N119 1.02", "N119": "H121 1.01, H118 1.02, H122 1.02", "H120": "N81 1.09"}, "bader_charges_e": {"Si82": 3.26, "N85": -1.96, "F117": -0.86, "H118": 0.46, "N119": -1.3, "H120": 0.55}, "gap_eV": {"r²SCAN+rVV10": 4.42, "HSE06-D3(BJ)": 5.18}, "dipole_e_Å": -0.16, "other_bonds_since_the_reactants": "N81–H120 formed"}, {"state": "intermediate 3", "is": "a minimum", "energy_eV": -1.35, "lengths_Å": {"Si82–F117": 1.67, "N119–H118": 1.01, "N85–H120": 2.09, "F117–H118": 5.07, "N119–H120": 3.48, "Si82–N85": 1.75}, "other_bonds_since_the_reactants": "N81–H120 formed"}, {"state": "saddle 3", "is": "a saddle", "energy_eV": -0.97, "lengths_Å": {"Si82–F117": 1.66, "N119–H118": 1.01, "N85–H120": 1.24, "F117–H118": 5.76, "N119–H120": 3.97, "Si82–N85": 1.86}, "angles_deg": {"H118–F117–Si82": 127, "N85–Si82–F117": 85, "F117–H118–N119": 64, "H120–N119–H118": 121, "N119–H120–N85": 95, "Si82–N85–H120": 102}, "imaginary_wavenumber_per_cm": 610, "bonded_neighbours_Å": {"Si82": "F115 1.61, F114 1.65, F117 1.66, O69 1.70, N85 1.86", "N85": "H99 1.02, H120 1.24, Si73 1.74, Si82 1.86", "F117": "Si82 1.66", "H118": "N119 1.01", "N119": "H118 1.01, H121 1.02, H122 1.02", "H120": "N85 1.24"}, "bader_charges_e": {"Si82": 3.27, "N85": -1.82, "F117": -0.85, "H118": 0.42, "N119": -1.31, "H120": 0.51}, "gap_eV": {"r²SCAN+rVV10": 4.46, "HSE06-D3(BJ)": 5.27}, "dipole_e_Å": -0.22}, {"state": "the path's end", "is": "a minimum", "energy_eV": -0.99, "lengths_Å": {"Si82–F117": 1.65, "N119–H118": 1.01, "N85–H120": 1.12, "F117–H118": 5.72, "N119–H120": 3.96, "Si82–N85": 1.89}, "bonded_neighbours_Å": {"Si82": "F115 1.61, F114 1.65, F117 1.65, O69 1.69, N85 1.89", "N85": "H99 1.02, H120 1.12, Si73 1.76, Si82 1.89", "F117": "Si82 1.65", "H118": "N119 1.01", "N119": "H118 1.01, H121 1.02, H122 1.02", "H120": "N85 1.12"}, "bader_charges_e": {"Si82": 3.27, "N85": -1.79, "F117": -0.85, "H118": 0.42, "N119": -1.3, "H120": 0.53}, "gap_eV": {"r²SCAN+rVV10": 4.46, "HSE06-D3(BJ)": 5.26}, "dipole_e_Å": -0.18}, {"state": "the surface after the step", "is": "a minimum", "lengths_Å": {"Si82–F117": 1.65, "N85–H120": 1.11, "Si82–N85": 1.88}, "stiff_vibrations_per_cm": [1453, 1584, 1609, 2067, 3304, 3443, 3599], "bonded_neighbours_Å": {"Si82": "F115 1.60, F114 1.65, F117 1.65, O69 1.69, N85 1.88", "N85": "H99 1.02, H120 1.11, Si73 1.77, Si82 1.88", "F117": "Si82 1.65", "H120": "N85 1.11"}, "bader_charges_e": {"Si82": 3.27, "N85": -1.8, "F117": -0.85, "H120": 0.52}, "gap_eV": {"r²SCAN+rVV10": 4.47, "HSE06-D3(BJ)": 5.27}, "band_edges_from_the_vacuum_eV": {"r²SCAN+rVV10": {"highest_filled": -5.81, "lowest_empty": -1.34}, "HSE06-D3(BJ)": {"highest_filled": -6.49, "lowest_empty": -1.22}}, "dipole_e_Å": -0.25}, {"state": "the leaving gas", "is": "a molecule of NH₃", "lengths_Å": {"N119–H118": 1.01}, "stiff_vibrations_per_cm": [1661, 1662, 3443, 3564, 3565], "bonded_neighbours_Å": {"H118": "N119 1.01", "N119": "H122 1.01, H121 1.01, H118 1.01"}, "bader_charges_e": {"H118": 0.39, "N119": -1.2}, "homo_lumo_gap_eV": {"r²SCAN+rVV10": 6.21, "HSE06-D3(BJ)": 6.76}}]}, "structures": {"about": "Positions in Å of the reacting groups and the atoms that hold them, with the vacuum along +z. The minima and saddles are r²SCAN+rVV10's. The slab is periodic in its plane, so two bonded atoms may be printed a cell apart.", "the path's start": "O69 3.39 4.87 14.12; Si73 1.41 7.57 14.77; N81 0.06 4.53 15.33; Si82 3.31 5.29 15.69; N85 2.43 6.69 15.82; H99 2.31 6.95 16.82; F114 4.77 5.42 16.30; F115 2.69 4.11 16.55; F117 2.19 6.82 18.52; H118 1.17 6.59 18.34; N119 -0.13 6.37 17.91; H120 -0.16 5.72 17.12; H121 -0.78 6.05 18.62; H122 -0.44 7.27 17.54", "saddle 1": "O69 3.39 4.86 14.21; Si73 1.43 7.55 14.74; N81 0.06 4.49 15.31; Si82 3.27 5.19 15.83; N85 2.47 6.67 15.78; H99 2.42 7.07 16.71; F114 4.77 5.22 16.36; F115 2.56 3.88 16.40; F117 2.86 5.68 18.08; H118 1.66 5.76 18.05; N119 0.45 5.91 17.87; H120 0.20 5.44 16.98; H121 -0.12 5.55 18.62; H122 0.24 6.90 17.73", "saddle 2": "O69 3.34 4.86 14.28; Si73 1.47 7.52 14.73; N81 0.04 4.46 15.30; Si82 3.29 5.14 16.02; N85 2.45 6.63 15.80; H99 2.37 7.08 16.71; F114 4.91 5.05 16.15; F115 2.47 3.74 16.28; F117 3.21 5.40 17.70; H118 0.90 5.73 17.92; N119 0.04 5.94 17.42; H120 0.00 5.27 16.32; H121 -0.77 5.70 17.98; H122 0.02 6.93 17.17", "saddle 3": "O69 3.51 4.90 14.33; Si73 1.39 7.55 14.72; N81 0.27 4.58 15.27; Si82 3.62 5.32 15.97; N85 2.08 6.36 15.79; H99 1.92 6.73 16.73; F114 5.14 4.70 16.13; F115 2.86 4.21 16.86; F117 4.13 6.51 17.01; H118 -1.41 7.43 18.84; N119 -1.54 7.32 17.84; H120 1.21 5.49 15.63; H121 -2.33 7.89 17.56; H122 -0.73 7.72 17.38", "the path's end": "O69 3.55 4.90 14.35; Si73 1.39 7.56 14.71; N81 0.24 4.55 15.27; Si82 3.65 5.31 15.99; N85 2.10 6.37 15.81; H99 1.96 6.77 16.74; F114 5.15 4.66 16.19; F115 2.86 4.24 16.89; F117 4.17 6.53 16.98; H118 -1.42 7.41 18.84; N119 -1.54 7.31 17.84; H120 1.31 5.59 15.70; H121 -2.33 7.88 17.56; H122 -0.73 7.72 17.38"}, "notes_on_the_results": {"doubts": ["The path's start lies 0.61 eV above the adsorbed complex. No path up to it was converged, so a higher saddle may lie there."]}, "run_times": ["r²SCAN+rVV10 relaxation in VASP, with the learned potential PET-MAD choosing the steps (114 atoms): 455 s on 16 vCPUs (AMD EPYC).", "r²SCAN+rVV10 single point in VASP, after a rough start in RPBE, 58 runs (114 to 122 atoms): 174 to 495 s each on 32 vCPUs (AMD EPYC, Intel Xeon).", "search for the lowest product with the learned potential PET-MAD and D3(BJ), 4 runs (116 to 122 atoms): 310 to 592 s each on 16 vCPUs (AMD EPYC, Intel Xeon).", "r²SCAN+rVV10 relaxation in VASP, with the learned potential PET-MAD choosing the steps, 36 runs (114 to 122 atoms): 152 to 1,542 s each on 32 vCPUs (AMD EPYC, Intel Xeon).", "r²SCAN+rVV10 relaxation of a molecule in VASP, with the learned potential PET-MAD choosing the steps, 6 runs (2 to 4 atoms): 39 to 112 s each on 8 vCPUs (AMD EPYC, Intel Xeon).", "r²SCAN+rVV10 single point of a molecule in VASP, after a rough start in RPBE, 10 runs (2 to 4 atoms): 32 to 115 s each on 8 vCPUs (AMD EPYC, Intel Xeon).", "relaxations with the learned potential PET-MAD and D3(BJ) (116 atoms): 571 s on 8 vCPUs (AMD EPYC).", "search for the step's paths with the learned potential PET-MAD and D3(BJ), 2 runs (122 atoms): 5,731 to 7,458 s each on 16 vCPUs (AMD EPYC).", "starts for a second search with the learned potential PET-MAD and D3(BJ), 2 runs (122 atoms): 318 to 479 s each on 8 vCPUs (AMD EPYC).", "searches for saddles and their ends with a learned potential, and not DFT, 2 runs (122 atoms): 94 to 108 s each on one shared H100.", "single points on a second search's paths with the learned potential PET-MAD and D3(BJ), 2 runs (122 atoms): 276 to 347 s each on 4 vCPUs (AMD EPYC).", "r²SCAN+rVV10 search for saddles and their ends in VASP, with the learned potential PET-MAD choosing the steps, 2 runs (122 atoms): 45,923 to 59,175 s each on 32 vCPUs (AMD EPYC).", "first guesses at the step's saddles with the learned potential PET-MAD and D3(BJ) (118 atoms): 306 s on 16 vCPUs (Intel Xeon).", "relaxations with a learned potential, and not DFT (118 atoms): 17 s on one shared H100.", "checks of the proposed structures with the learned potential PET-MAD and D3(BJ) (118 atoms): 28 s on 8 vCPUs (AMD EPYC).", "rev-vdW-DF2 single point of a molecule in VASP, after a rough start in RPBE, 4 runs (2 to 4 atoms): 27 to 39 s each on 8 vCPUs (AMD EPYC).", "RPBE single point of a molecule in VASP, after a rough start in RPBE, 4 runs (2 to 4 atoms): 16 to 21 s each on 8 vCPUs (AMD EPYC).", "HSE06-D3(BJ) single point of a molecule in VASP, after a rough start in RPBE, 4 runs (2 to 4 atoms): 22 to 30 s each on 8 vCPUs (AMD EPYC).", "rev-vdW-DF2 single point in VASP, after a rough start in RPBE, 14 runs (116 to 122 atoms): 125 to 264 s each on 16 vCPUs (AMD EPYC, Intel Xeon).", "RPBE single point in VASP, after a rough start in RPBE, 14 runs (116 to 122 atoms): 115 to 310 s each on 16 vCPUs (AMD EPYC, Intel Xeon).", "HSE06-D3(BJ) single point in VASP, after a rough start in RPBE, 14 runs (116 to 122 atoms): 252 to 598 s each on 32 vCPUs (AMD EPYC, Intel Xeon).", "r²SCAN+rVV10 force constants by finite differences in VASP, 17 runs (116 to 122 atoms): 2,822 to 9,111 s each on 32 vCPUs (AMD EPYC, Intel Xeon).", "r²SCAN+rVV10 force constants by finite differences in VASP, 4 runs (2 to 4 atoms): 263 to 481 s each on 8 vCPUs (AMD EPYC).", "search for adsorbed complexes with the learned potential PET-MAD and D3(BJ), 6 runs (122 atoms): 675 to 1,458 s each on 16 vCPUs (AMD EPYC, Intel Xeon).", "r²SCAN+rVV10 search for a saddle and its ends in VASP, with the learned potential PET-MAD choosing the steps, 3 runs (122 atoms): 554 to 1,761 s each on 32 vCPUs (AMD EPYC, Intel Xeon).", "r²SCAN+rVV10 chain of points between two minima in VASP, with the learned potential PET-MAD choosing the steps (122 atoms): 1,244 s on 32 vCPUs (AMD EPYC)."]}